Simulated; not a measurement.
{"formula": "Li5AgS3", "space_group": "C2/c", "property": "spin–orbit splittings at the band edges", "method": {"name": "r²SCAN with spin–orbit coupling", "program": "dft", "known_error": "In our tests on 11 semiconductors with no atom heavier than tellurium, r²SCAN's split-off energies were typically 5% under the measured ones (in Carrier and Wei, arXiv:cond-mat/0403409), while its gaps are usually too narrow, and its spin splittings have had only one test against measurement (Sakano et al., arXiv:1205.3005)."}, "notes": ["The bands, and so the gap, were made self-consistent with spin–orbit coupling, with no atom moved.", "The crystal has an inversion, which with time reversal keeps every level twofold, so no band's spins are split.", "The remaining notes are on the crystal's structure and ground state.", "r²SCAN puts Cu's and Ag's filled d levels too high, so such a compound's gap is typically 0.6 to 1.1 eV too narrow, and can close."], "values": {"r²SCAN_gap_without_the_coupling_eV": 2.78, "r²SCAN_gap_with_the_coupling_eV": 2.77, "valence_top_at": "Γ", "conduction_bottom_at": "Γ", "valence_spin_splitting_meV": 0, "valence_spin_splitting_coefficient_α_eV_Å": 0, "conduction_spin_splitting_meV": 0, "conduction_spin_splitting_coefficient_α_eV_Å": 0}, "structure": {"cell": {"a": 12.987, "b": 5.799, "c": 8.169, "beta": 108.37}, "sites": [["Li", "4e", 0, 0.2374, 0.25], ["Li", "8f", 0.1644, 0.257, 0.5855], ["Li", "8f", 0.1663, 0.2453, 0.0801], ["Ag", "4e", 0, 0.7244, 0.25], ["S", "4a", 0, 0, 0], ["S", "8f", 0.1737, 0.4849, 0.3365]], "relaxed_in": "r²SCAN", "starting_structure": "a calculated one from the Alexandria database"}, "ground_state": {"method": "r²SCAN", "program": "dft", "energy_above_hull_meV_per_atom": 17, "magnetic_order": "none"}, "notes_on_the_results": {"notes": ["Without the coupling, the valence edge at Γ has three levels within 124 meV. With it, the second pair of levels there lies 121 meV lower than the first, and the third 130 meV lower. The closest fit to one threefold level has a split-off energy of 14 meV. That doesn't count as a value, since unrelated levels can fit so small an energy by chance.", "Without the coupling, the conduction edge isn't a threefold level that lies clear of the other bands, so it gets no split-off energy."]}, "run_times": {"this_property": ["r²SCAN+SOC single point with band energies (18 atoms, 36 k-points, with a search for the band edges over many further k-points): 17 s on 16 vCPUs (Intel Xeon)."]}}